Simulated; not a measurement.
{"formula": "NaYSiS4", "space_group": "P2_1", "property": "relaxed structure and formation energy", "method": {"name": "r²SCAN", "program": "dft", "known_error": "On compounds other than oxides and halides in our tests, it missed measured formation enthalpies by 0.06 eV per atom and volumes by 1.6% on average. Its competing phases and elements may have used any of our builds. Put on one zero, their energies agreed within 0.13 meV per atom in nine of ten, but about one magnetic run in fifty ended in another state."}, "notes": ["A learned potential took the relaxation's first steps, and DFT finished it. No distortion of lower symmetry was looked for, except any that an order of spins or orbitals brings, so the crystal may be unstable against one.", "The hull is built from a list of measured and predicted phases of these elements, in the same method. Most of those were relaxed by a learned potential and then loosely by DFT, which in a few left the potential's cell as it was.", "In our tests the cohesive energies of 22 transition metals missed by 0.4 eV per atom on average, and a compound carries its elements' errors in proportion.", "A label such as S1 counts that element's sites, in the structure's order.", "Our list of phases has no other structure of this formula, so none was compared.", "The gap in r²SCAN is typically 20 to 30% too narrow, by our tests."], "structure": {"cell": {"a": 6.387, "b": 6.608, "c": 7.822, "beta": 106.34}, "sites": [["Na", "2a", 0.2365, 0, 0.4375], ["Y", "2a", 0.2742, 0.9744, 0.9472], ["Si", "2a", 0.268, 0.4375, 0.1875], ["S", "2a", 0.0642, 0.4219, 0.3548], ["S", "2a", 0.0794, 0.3846, 0.9203], ["S", "2a", 0.466, 0.7023, 0.2225], ["S", "2a", 0.4882, 0.7085, 0.7579]], "relaxed_in": "r²SCAN", "before_relaxation": {"source": "a guess, made by putting other elements into another crystal's structure, and relaxing or resizing it with learned potentials", "space_group": "P2_1", "cell": {"a": 6.38, "b": 6.611, "c": 7.841, "beta": 106.42}, "sites": [["Na", "2a", 0.2325, 0, 0.4355], ["Y", "2a", 0.2749, 0.9723, 0.9483], ["Si", "2a", 0.2684, 0.4361, 0.1876], ["S", "2a", 0.0644, 0.4215, 0.355], ["S", "2a", 0.0792, 0.3849, 0.9201], ["S", "2a", 0.4677, 0.7004, 0.2222], ["S", "2a", 0.4873, 0.7065, 0.7588]]}}, "values": {"formation_energy_eV_per_atom": -1.563, "energy_above_hull_meV_per_atom": 0, "cohesive_energy_eV_per_atom": 4.66, "band_gap_eV": 3.13, "gap_is_direct": false, "least_direct_gap_eV": 3.18, "density_g_per_cm3": 2.81, "volume_Å3_per_atom": 22.63, "magnetic_order": "none", "dimensions_of_bonding": 3, "is_polar": true, "nearest_neighbours_Å": {"Si–S": 2.09, "Y–S": 2.74, "Na–S": 2.89}, "neighbours": {"Na": "7 S at 2.89 to 3.21 Å", "Y": "7 S at 2.74 to 2.97 Å", "Si": "4 S (1 at 2.09 and 3 at 2.13 Å) [SiS₄ tetrahedron, angles 101 to 114°]", "S1": "1 Si at 2.09 Å, 1 Y at 2.74 Å and 2 Na at 2.89 and 3.00 Å", "S2": "1 Si at 2.13 Å, 2 Y at 2.80 and 2.97 Å and 1 Na at 3.05 Å", "S3 and S4": "1 Si at 2.13 Å, 2 Y at 2.81 to 2.88 Å and 2 Na at 2.97 to 3.21 Å"}, "shortest_distances_of_other_pairs_Å": {"Y–Si": 3.33, "Na–Si": 3.53, "Na–Y": 3.91}, "lowest_mixture_of_other_formulas": [{"formula": "NaYS2", "space_group": "R-3m", "share_of_atoms": 0.571, "formation_energy_eV_per_atom": -2.146, "structure_is_from": "the Materials Project"}, {"formula": "SiS2", "space_group": "Ibam", "share_of_atoms": 0.429, "formation_energy_eV_per_atom": -0.759, "structure_is_from": "the Materials Project"}], "energy_above_that_mixture_meV_per_atom": -11}, "notes_on_the_results": {"notes": ["Through its 7 S, Na shares faces with 2 Y, edges with 2 Na and 2 Si, and corners with 2 Na, 6 Y and 3 Si. Through its 7 S, Y shares faces with 2 Na, edges with 2 Y and 3 Si, and corners with 6 Na, 2 Y and 1 Si. Through its 4 S, Si shares edges with 2 Na and 3 Y, and corners with 3 Na and 1 Y.", "The formation energy is relative to bcc Na, hcp Y (ferromagnetic in r²SCAN, unlike the real metal; the moments lower that metal by about 40 meV per Y atom), diamond Si and orthorhombic S₈.", "The relaxed crystal is itself among the listed phases, one built by analogy with a form of KYSiS₄.", "No moments survive from a start with parallel spins.", "The band gap is indirect, from the zone-boundary point k = (0.5, 0, −0.5) to the zone-boundary point k = (0.5, 0, 0). The least direct gap lies at the zone-boundary point k = (0.5, 0, −0.5). Here k is in the reciprocal axes of the conventional cell."]}, "run_times": {"relaxation_and_ground_state": ["The learned potential PET-MAD, first guess at the structure, which DFT may not use (14 atoms): 18 s on 4 vCPUs (Intel Xeon).", "r²SCAN single point, 2 runs (14 atoms): 23 s (30 k-points, spin-polarised) and 46 s (120 k-points) on 4 vCPUs (Intel Xeon).", "r²SCAN relaxation (14 atoms, 30 k-points, 6 steps): 9 s on 16 vCPUs (AMD EPYC).", "r²SCAN single point with band energies (14 atoms, 30 k-points, bands at 77 k-points): 11 s on 16 vCPUs (AMD EPYC).", "r²SCAN single point with band energies, 2 runs (14 atoms, 30 k-points): 15 s (bands at 10 k-points) and 17 s (bands at 30 k-points) on 4 vCPUs.", "Together these used 13 vCPU-minutes."]}}